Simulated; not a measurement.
{"formula": "Mn2Sc2O7", "space_group": "Fd-3m", "property": "surface energy and band edges", "of": {"face": "(3 3 1)", "terminations": ["O, with 2 Mn (out of Mn3Sc) at 0.19 Å, O at 0.37 Å and O at 0.92 Å beneath it as cut", "2 O, with MnSc (out of Mn3Sc) at 0.54 Å and 2 O at 1.08 Å beneath it as cut"]}, "method": {"name": "r²SCAN+U (U = 1.7 eV on Mn) on a slab", "program": "dft"}, "notes": ["The cut isn't flat, but goes round some atoms.", "The cut breaks 12.0 Sc–O (2.08 to 2.32 Å) and 9.0 Mn–O (1.88 Å) bonds per nm², for the two new faces together.", "The slab's two sides differ, so its energy and stress are their means, and any pair of numbers is in the order of the terminations.", "With a U, the d or f electrons at a face may have several states, and no other was sought.", "The slab is bare and stoichiometric. A learned potential (PET-OMat) chose its cut.", "The remaining notes are on the crystal's structure and ground state.", "In our tests on oxides, the gap in r²SCAN with a U missed measured ones by 0.5 eV on average, and was about as often too wide as too narrow.", "r²SCAN+U can choose the wrong magnetic order, or give one to a crystal that really has none."], "caution": "Some of these results are doubtful; see the notes after them.", "structure": {"origin_choice": 2, "cell": {"a": 9.59}, "sites": [["Mn", "16c", 0, 0, 0], ["Sc", "16d", 0.5, 0.5, 0.5], ["O", "8b", 0.375, 0.375, 0.375], ["O", "48f", 0.3351, 0.125, 0.125]], "relaxed_in": "r²SCAN+U (U = 1.7 eV on Mn)", "starting_structure": "a calculated one from the Materials Project", "slab": {"atoms": 176, "thickness_A": 17.6, "surface_cell": {"a": 6.78, "b": 15.16, "gamma": 77.1}}}, "values": {"mean_surface_energy_J_per_m2": null, "ionisation_energy_eV": null, "electron_affinity_eV": null}, "ground_state": {"method": "r²SCAN+U", "program": "dft", "energy_above_hull_meV_per_atom": 0, "magnetic_order": "ferromagnetic"}, "notes_on_the_results": {"notes": ["As cut, the slab has an electric field inside, from a polar cut or from charge that passes between its sides, and it wasn't relaxed. Another termination of this face needn't have one. Such a field tilts a slab's levels, and makes its energy depend on its thickness. So its figures are unreliable, and none is given as a value."], "on_the_method": {"known_error": "None applies, since it gives no value."}}, "run_times": {"this_property": ["The learned potential PET-OMat, first guess at the structure, which DFT may not use (22 atoms): 8 s on 4 vCPUs (AMD EPYC).", "The learned potential PET-OMat, screening and relaxations of candidate slabs, 5 runs: from 9 s (at most 96 atoms) to 6.1 min (at most 96 atoms, 4 faces) on 16 vCPUs, summing to 14 min.", "r²SCAN+U single point, 21 runs (spin-polarised): from 19 s (44 atoms, 30 k-points) to 9.3 min (176 atoms, 9 k-points, cell with vacuum) on 16 vCPUs (AMD EPYC), summing to 66 min.", "r²SCAN+U single point, 2 runs (22 atoms, spin-polarised): 19 s (45 k-points) and 33 s (72 k-points) on 4 vCPUs (AMD EPYC).", "r²SCAN+U single point, 3 runs (176 atoms, 32 k-points, spin-polarised, cell with vacuum): 15 to 17 min each on 32 vCPUs (AMD EPYC), summing to 47 min.", "r²SCAN+U relaxation in a fixed cell, 6 runs (spin-polarised, cell with vacuum): from 1.9 min (88 atoms, 6 k-points, 6 steps) to 14 min (110 atoms, 18 k-points, 7 steps) on 16 vCPUs (AMD EPYC), summing to 36 min.", "r²SCAN+U relaxation in a fixed cell (176 atoms, 18 k-points, spin-polarised, cell with vacuum, 8 steps): 20 min on 32 vCPUs (Intel Xeon).", "r²SCAN+U single point with band energies, 2 runs (132 atoms, spin-polarised, cell with vacuum): 5.2 min (9 k-points, bands at 14 k-points) and 9.2 min (15 k-points, bands at 17 k-points) on 16 vCPUs (AMD EPYC).", "r²SCAN+U single point with band energies (22 atoms, 3×3×3 k-mesh, bands at 1 k-point, spin-polarised): 9 s on 4 vCPUs (AMD EPYC).", "HSE06 single point with band energies (22 atoms, 3×3×3 k-mesh, bands at 1 k-point, spin-polarised): 23 s on 16 vCPUs (AMD EPYC).", "HSE06 single point, 2 runs (88 atoms, spin-polarised, cell with vacuum): 5.1 min (4 k-points) and 12 min (6 k-points) on 16 vCPUs (AMD EPYC).", "HSE06 single point (110 atoms, 9 k-points, spin-polarised, cell with vacuum): 18 min on 32 vCPUs (Intel Xeon).", "Together these used 85 vCPU-hours.", "These runs were for 6 cuts of its faces together."]}}